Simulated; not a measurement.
{"material": "TiSb on SiGe(110)", "family": "metallic compounds on silicon and germanium", "design": {"semiconductor": "SiGe", "face": "(110)", "contact": "TiSb"}, "name": "TiSb on SiGe(110)", "semiconductor": "SiGe", "semiconductor_face": "(110)", "contact": "TiSb", "contact_structure": "relaxed from COD 1531830", "contact_space_group": "P6_3/mmc", "spin": "none, so any magnetic order is left out", "terminating_element": null, "segregated_element": null, "method": "Periodic cells of alternating semiconductor and contact, each with two interfaces and its own orientation of the contact, which takes the strain. The learned potential PET-MAD chose each cell's endings and arrangement. Our DFT code then relaxed all but the semiconductor's middle in r²SCAN (PAW, 480 eV). A barrier joins r²SCAN's Fermi level to the bulk's HSE06 band edges through the electrostatic potential in that middle, with spin–orbit coupling in the valence edge. It and the interface energy are means of the cell's two interfaces. The interface energy is against the bulk semiconductor and the strained contact, whose strain energy is the learned potential's, at the chemical potentials given, which are in the middle of any range that is left free, and against the pure element for any added atoms. That with no reservoir has each cell at the potentials that favour it least, of those that the two crystals allow. A relaxation has settled once its forces are under 0.12 eV/Å and the next step promises under 0.03 eV, or once they are under 0.35 eV/Å and two steps have gained under 0.03 eV.", "check_against_measurements": {"summary": "This method failed its comparison with measurements on such contacts. Against published barriers of 12 compound contacts on Si and Ge, half of them sputtered nitrides and most with one reading, it was 0.30 eV off (root mean square). The difference between two contacts was 0.36 eV off, which is worse than the 0.26 eV of predicting none, and had the right sign in only 7 of 18 pairs that differ by 0.2 eV or more. Three of the nitrides, including the worst miss, had an amorphous layer at the interface, which the calculation lacks, but it fails without them too. SiGe and interface energies are unchecked. So these values are this method's, and aren't known to be a real contact's.", "properties": {}}, "notes": ["with one cell, the barrier is that of the arrangement found, and another search could give a different one", "every interface is clean and at 0 K; the search lets the outer 3 to 4 Å of each crystal mix, which for a reactive metal can take up most or all of the contact, as that may be only 11 Å thick", "the search is short and can miss the lowest arrangement, and the barriers have no image lowering or band bending", "the k-mesh is shifted to leave out the zone's centre, so states at a band's very edge aren't sampled; a negative barrier means that the Fermi level lies in the band, and its size is rough", "VASP supplied the band edges' small steps from the k-mesh to the true extrema, and the spin–orbit shift", "SiGe is an ordered crystal, which stands for the alloy with equal parts"], "electron_barrier_eV": 0.5, "hole_barrier_eV": 0.53, "hse06_band_gap_eV": 1.03, "interface_energy_J_per_m2": 0.87, "interface_energy_with_no_reservoir_J_per_m2": 1.2, "values_are": "means over the cells", "cells_without_a_result": 0, "barrier_standard_error_eV": 0.14, "barrier_standard_error_is": "from the 0.14 eV by which such a contact's cells usually scatter", "chemical_potentials_against_the_elements_eV": {"Si": 0.01, "Ge": 0.01, "Ti": -0.58, "Sb": -0.58}, "cells": [{"contact_face": "(10-11)", "contact_strains_percent": [6.3, -5.5], "area_angstrom2": 87.0, "formula": "Ge52Sb24Si52Ti30", "electron_barrier_eV": 0.5, "hole_barrier_eV": 0.53, "interface_energy_J_per_m2": 0.87, "k_mesh": [4, 2, 1], "largest_force_eV_per_angstrom": 0.047, "relaxation_settled": true, "thickest_mixed_layer_angstrom": 0.2, "contact_atoms": 54, "contact_atoms_over_3.6_angstrom_from_the_semiconductors": 30, "structure_from_the_learned_potential": {"lattice_angstrom": [[-7.841, 0.0, 0.0], [-3.921, -11.089, 0.0], [-2.458, -1.025, 38.542]], "species": ["Ti", "Ti", "Ti", "Sb", "Sb", "Sb", "Ti", "Ti", "Sb", "Sb", "Ti", "Sb", "Ti", "Ti", "Ti", "Si", "Ti", "Si", "Ge", "Ti", "Si", "Ge", "Si", "Ge", "Ge", "Ge", "Si", "Ge", "Si", "Si", "Si", "Ge", "Ge", "Si", "Ge", "Si", "Ge", "Ge", "Ge", "Si", "Si", "Si", "Si", "Si", "Si", "Ge", "Ge", "Ge", "Ge", "Si", "Si", "Si", "Si", "Ge", "Ge", "Ge", "Ge", "Si", "Si", "Si", "Si", "Ge", "Ge", "Ge", "Ge", "Si", "Si", "Si", "Si", "Ge", "Ge", "Ge", "Ge", "Si", "Si", "Si", "Si", "Ge", "Ge", "Ge", "Ge", "Si", "Si", "Si", "Si", "Ge", "Ge", "Ge", "Ge", "Si", "Si", "Si", "Si", "Ge", "Ge", "Ge", "Ge", "Si", "Ge", "Ge", "Ge", "Ge", "Si", "Si", "Si", "Ge", "Si", "Si", "Si", "Ge", "Si", "Ge", "Ge", "Si", "Ge", "Ge", "Ge", "Si", "Si", "Ge", "Si", "Ti", "Ti", "Ti", "Ti", "Sb", "Ti", "Sb", "Sb", "Ti", "Ti", "Sb", "Sb", "Sb", "Ti", "Ti", "Ti", "Sb", "Sb", "Sb", "Ti", "Ti", "Ti", "Sb", "Sb", "Sb", "Ti", "Ti", "Ti", "Sb", "Sb", "Sb", "Ti", "Ti", "Ti", "Sb", "Sb", "Sb"], "cartesian_positions_angstrom": [[-8.612, -5.15, -16.232], [-7.376, -8.879, -16.076], [-2.228, -1.143, -16.013], [-7.397, -0.861, -15.016], [-4.915, -8.165, -14.974], [-6.178, -4.74, -14.873], [-10.226, -9.47, -14.64], [-3.574, -5.826, -14.682], [-2.285, -3.451, -14.579], [-8.858, -7.154, -14.426], [-4.844, -2.383, -14.202], [-7.723, -10.814, -14.104], [-7.683, -3.014, -13.305], [-5.021, -10.31, -13.248], [-6.259, -0.327, -12.319], [-10.851, -8.838, -12.177], [-6.022, -5.283, -12.062], [-8.592, -5.064, -12.051], [-3.658, -6.512, -12.028], [-2.971, -3.808, -11.971], [-5.677, -8.171, -11.906], [-3.649, -1.334, -11.754], [-5.714, -2.776, -11.707], [-0.901, -1.422, -11.675], [-8.043, -7.416, -11.724], [-10.036, -9.738, -10.002], [-7.933, -10.963, -9.9], [-5.918, -9.583, -9.876], [-0.206, -0.127, -9.806], [-7.669, -5.53, -9.781], [-3.738, -5.556, -9.791], [-1.796, -4.081, -9.726], [-5.666, -4.137, -9.65], [-9.82, -8.376, -7.971], [-3.914, -1.306, -7.903], [-5.885, -8.345, -7.846], [-7.834, -6.983, -7.878], [-7.857, -1.39, -7.786], [-3.915, -6.981, -7.86], [-5.856, -2.707, -7.777], [-1.968, -2.735, -7.783], [-7.862, -5.563, -5.912], [-3.915, -5.565, -5.901], [-3.915, 0.01, -5.892], [0.02, 0.016, -5.863], [-9.786, -9.685, -5.919], [-5.868, -9.705, -5.872], [-5.88, -4.179, -5.876], [-1.973, -4.163, -5.868], [-5.881, -2.772, -3.921], [-1.96, -2.772, -3.921], [-5.881, -8.317, -3.921], [-9.802, -8.317, -3.921], [-7.841, -6.931, -3.921], [-3.921, -6.931, -3.921], [-3.921, -1.386, -3.921], [-7.841, -1.386, -3.921], [-3.921, 0.0, -1.96], [0.0, 0.0, -1.96], [-3.921, -5.545, -1.96], [-7.841, -5.545, -1.96], [-5.881, -4.158, -1.96], [-1.96, -4.158, -1.96], [-5.881, -9.703, -1.96], [-9.802, -9.703, -1.96], [-5.881, -8.317, 0.0], [-9.802, -8.317, 0.0], [-1.96, -2.772, 0.0], [-5.881, -2.772, 0.0], [-3.921, -1.386, 0.0], [-7.841, -1.386, 0.0], [-3.921, -6.931, 0.0], [-7.841, -6.931, 0.0], [-3.921, -5.545, 1.96], [-7.841, -5.545, 1.96], [0.0, 0.0, 1.96], [-3.921, 0.0, 1.96], [-5.881, -9.703, 1.96], [-9.802, -9.703, 1.96], [-1.96, -4.158, 1.96], [-5.881, -4.158, 1.96], [-1.96, -2.772, 3.921], [-5.881, -2.772, 3.921], [-9.802, -8.317, 3.921], [-5.881, -8.317, 3.921], [-3.921, -6.931, 3.921], [-7.841, -6.931, 3.921], [-7.841, -1.386, 3.921], [-3.921, -1.386, 3.921], [0.017, -0.003, 5.882], [-3.937, 0.014, 5.879], [-7.842, -5.545, 5.876], [-3.934, -5.56, 5.914], [-1.97, -4.174, 5.852], [-5.882, -4.148, 5.916], [-9.809, -9.68, 5.905], [-5.871, -9.72, 5.878], [-1.967, -2.727, 7.749], [-7.833, -6.977, 7.799], [-7.835, -1.377, 7.853], [-3.933, -1.362, 7.844], [-3.938, -6.941, 7.904], [-5.883, -8.347, 7.846], [-9.818, -8.337, 7.919], [-5.871, -2.779, 7.916], [-1.906, -4.208, 9.594], [-7.803, -5.597, 9.741], [-0.073, 0.039, 9.801], [-3.954, 0.005, 9.82], [-5.937, -9.658, 9.857], [-3.867, -5.555, 9.907], [-9.848, -9.715, 9.922], [-5.855, -4.174, 9.917], [-1.842, -3.153, 11.694], [-7.978, -6.779, 11.778], [-8.027, -1.375, 11.735], [-3.886, -1.392, 11.776], [-5.898, -8.178, 11.801], [-5.965, -2.639, 11.846], [-3.826, -6.849, 12.001], [-9.866, -8.51, 12.032], [-4.036, -4.161, 12.608], [-9.038, -4.986, 13.481], [-7.735, -8.582, 13.566], [-2.195, -1.437, 13.603], [-6.406, -4.628, 14.262], [-5.024, -2.184, 14.322], [-7.478, -0.794, 14.431], [-5.108, -8.296, 14.541], [-10.292, -9.417, 14.676], [-3.914, -5.876, 14.741], [-7.809, -10.87, 15.129], [-2.683, -3.486, 15.256], [-9.186, -7.032, 15.283], [-7.867, -2.992, 16.056], [-5.252, -10.456, 16.166], [-6.59, -6.609, 16.221], [-5.387, -2.41, 17.369], [-10.588, -9.895, 17.504], [-4.139, -6.138, 17.568], [-2.872, -3.773, 18.024], [-4.03, -0.09, 17.92], [-9.347, -7.482, 17.984], [-1.455, -1.418, 18.0], [-6.681, -8.747, 18.022], [-8.085, -5.008, 18.06], [-5.6, -4.384, 19.308], [-6.829, -0.916, 19.369], [-4.184, -8.242, 19.344], [-3.166, -3.926, 20.731], [-4.376, -0.262, 20.621], [-9.556, -7.8, 20.668], [-8.383, -5.307, 20.837], [-1.806, -1.568, 20.717], [-6.903, -8.993, 20.792], [-7.115, -2.922, 21.298], [-4.398, -10.328, 21.12], [-5.728, -6.553, 21.058]]}, "structure_relaxed_in_r2scan": {"lattice_angstrom": [[-7.841, 0.0, 0.0], [-3.921, -11.089, 0.0], [-2.327, -0.986, 38.613]], "species": ["Ti", "Ti", "Ti", "Sb", "Sb", "Sb", "Ti", "Ti", "Sb", "Sb", "Ti", "Sb", "Ti", "Ti", "Ti", "Si", "Ti", "Si", "Ge", "Ti", "Si", "Ge", "Si", "Ge", "Ge", "Ge", "Si", "Ge", "Si", "Si", "Si", "Ge", "Ge", "Si", "Ge", "Si", "Ge", "Ge", "Ge", "Si", "Si", "Si", "Si", "Si", "Si", "Ge", "Ge", "Ge", "Ge", "Si", "Si", "Si", "Si", "Ge", "Ge", "Ge", "Ge", "Si", "Si", "Si", "Si", "Ge", "Ge", "Ge", "Ge", "Si", "Si", "Si", "Si", "Ge", "Ge", "Ge", "Ge", "Si", "Si", "Si", "Si", "Ge", "Ge", "Ge", "Ge", "Si", "Si", "Si", "Si", "Ge", "Ge", "Ge", "Ge", "Si", "Si", "Si", "Si", "Ge", "Ge", "Ge", "Ge", "Si", "Ge", "Ge", "Ge", "Ge", "Si", "Si", "Si", "Ge", "Si", "Si", "Si", "Ge", "Si", "Ge", "Ge", "Si", "Ge", "Ge", "Ge", "Si", "Si", "Ge", "Si", "Ti", "Ti", "Ti", "Ti", "Sb", "Ti", "Sb", "Sb", "Ti", "Ti", "Sb", "Sb", "Sb", "Ti", "Ti", "Ti", "Sb", "Sb", "Sb", "Ti", "Ti", "Ti", "Sb", "Sb", "Sb", "Ti", "Ti", "Ti", "Sb", "Sb", "Sb", "Ti", "Ti", "Ti", "Sb", "Sb", "Sb"], "cartesian_positions_angstrom": [[-8.649, -5.107, -16.234], [-7.368, -8.876, -16.136], [-2.154, -1.18, -16.048], [-7.398, -0.852, -14.957], [-4.886, -8.192, -15.002], [-6.191, -4.749, -14.85], [-10.173, -9.496, -14.655], [-3.567, -5.844, -14.72], [-2.296, -3.438, -14.578], [-8.874, -7.162, -14.53], [-4.838, -2.329, -14.218], [-7.647, -10.804, -14.129], [-7.672, -3.033, -13.289], [-5.01, -10.286, -13.233], [-6.158, -0.324, -12.319], [-10.811, -8.849, -12.212], [-5.983, -5.287, -11.99], [-8.552, -5.09, -12.024], [-3.591, -6.505, -12.054], [-2.901, -3.82, -11.988], [-5.65, -8.141, -11.883], [-3.638, -1.406, -11.695], [-5.674, -2.801, -11.717], [-0.858, -1.389, -11.691], [-8.006, -7.397, -11.728], [-10.015, -9.736, -10.003], [-7.9, -10.954, -9.895], [-5.903, -9.565, -9.877], [-0.202, -0.108, -9.798], [-7.695, -5.522, -9.727], [-3.767, -5.516, -9.776], [-1.812, -4.075, -9.708], [-5.715, -4.12, -9.632], [-9.827, -8.381, -7.95], [-3.915, -1.289, -7.903], [-5.884, -8.342, -7.83], [-7.841, -6.994, -7.851], [-7.866, -1.373, -7.79], [-3.916, -6.976, -7.874], [-5.859, -2.681, -7.768], [-1.974, -2.726, -7.772], [-7.868, -5.555, -5.904], [-3.918, -5.566, -5.904], [-3.914, 0.014, -5.884], [0.009, 0.015, -5.855], [-9.795, -9.695, -5.911], [-5.873, -9.703, -5.866], [-5.881, -4.174, -5.883], [-1.983, -4.158, -5.866], [-5.881, -2.772, -3.921], [-1.96, -2.772, -3.921], [-5.881, -8.317, -3.921], [-9.802, -8.317, -3.921], [-7.841, -6.931, -3.921], [-3.921, -6.931, -3.921], [-3.921, -1.386, -3.921], [-7.841, -1.386, -3.921], [-3.921, 0.0, -1.96], [0.0, 0.0, -1.96], [-3.921, -5.545, -1.96], [-7.841, -5.545, -1.96], [-5.881, -4.158, -1.96], [-1.96, -4.158, -1.96], [-5.881, -9.703, -1.96], [-9.802, -9.703, -1.96], [-5.881, -8.317, 0.0], [-9.802, -8.317, 0.0], [-1.96, -2.772, 0.0], [-5.881, -2.772, 0.0], [-3.921, -1.386, 0.0], [-7.841, -1.386, 0.0], [-3.921, -6.931, 0.0], [-7.841, -6.931, 0.0], [-3.921, -5.545, 1.96], [-7.841, -5.545, 1.96], [0.0, 0.0, 1.96], [-3.921, 0.0, 1.96], [-5.881, -9.703, 1.96], [-9.802, -9.703, 1.96], [-1.96, -4.158, 1.96], [-5.881, -4.158, 1.96], [-1.96, -2.772, 3.921], [-5.881, -2.772, 3.921], [-9.802, -8.317, 3.921], [-5.881, -8.317, 3.921], [-3.921, -6.931, 3.921], [-7.841, -6.931, 3.921], [-7.841, -1.386, 3.921], [-3.921, -1.386, 3.921], [0.008, 0.001, 5.873], [-3.943, 0.012, 5.876], [-7.851, -5.545, 5.874], [-3.934, -5.557, 5.908], [-1.976, -4.163, 5.855], [-5.89, -4.15, 5.913], [-9.814, -9.68, 5.907], [-5.882, -9.721, 5.872], [-1.98, -2.715, 7.753], [-7.835, -6.974, 7.794], [-7.85, -1.361, 7.844], [-3.95, -1.351, 7.851], [-3.946, -6.952, 7.882], [-5.89, -8.354, 7.837], [-9.817, -8.34, 7.921], [-5.89, -2.766, 7.904], [-1.941, -4.204, 9.579], [-7.82, -5.585, 9.721], [-0.074, 0.044, 9.794], [-3.961, 0.017, 9.835], [-5.939, -9.64, 9.868], [-3.885, -5.571, 9.87], [-9.856, -9.689, 9.955], [-5.859, -4.163, 9.903], [-1.712, -3.271, 11.722], [-7.996, -6.742, 11.775], [-8.0, -1.396, 11.722], [-3.834, -1.402, 11.784], [-5.903, -8.152, 11.793], [-5.953, -2.648, 11.85], [-3.833, -6.778, 12.016], [-9.884, -8.472, 12.079], [-3.983, -4.086, 12.668], [-9.025, -5.041, 13.534], [-7.678, -8.554, 13.579], [-2.146, -1.48, 13.573], [-6.408, -4.635, 14.273], [-5.021, -2.209, 14.435], [-7.479, -0.846, 14.515], [-5.056, -8.307, 14.587], [-10.258, -9.508, 14.749], [-3.912, -5.869, 14.763], [-7.73, -10.88, 15.074], [-2.656, -3.491, 15.236], [-9.184, -7.074, 15.293], [-7.892, -3.029, 16.12], [-5.208, -10.446, 16.245], [-6.586, -6.63, 16.242], [-5.385, -2.424, 17.444], [-10.558, -9.872, 17.559], [-4.091, -6.127, 17.586], [-2.832, -3.727, 17.968], [-4.029, -0.056, 17.87], [-9.286, -7.46, 17.975], [-1.422, -1.378, 18.1], [-6.644, -8.735, 18.082], [-8.032, -5.005, 18.14], [-5.542, -4.414, 19.383], [-6.783, -0.896, 19.41], [-4.156, -8.215, 19.368], [-3.047, -3.934, 20.697], [-4.303, -0.286, 20.61], [-9.517, -7.747, 20.676], [-8.257, -5.294, 20.928], [-1.703, -1.577, 20.863], [-6.895, -9.005, 20.85], [-6.994, -2.89, 21.367], [-4.337, -10.292, 21.166], [-5.649, -6.57, 21.131]]}}], "notes_on_the_results": {"notes": ["the search could add or remove atoms at the chemical potentials given, as if from a reservoir, and the interface energy includes what that gained; had the two crystals been their only source, with pure elements left over, the same cells would give 1.20 J/m², or less if those elements reacted in turn"]}, "run_times": ["structure search with the learned potential PET-MAD (158 atoms): 798 s on 16 vCPUs (AMD EPYC).", "r²SCAN relaxation in our DFT code (158 atoms): 252 s on 16 vCPUs (AMD EPYC).", "r²SCAN single point in our DFT code (158 atoms): 715 s on 16 vCPUs (AMD EPYC)."]}